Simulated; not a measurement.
{"formula": "CsUOsO6", "space_group": "Imma", "property": "magnetic ordering temperature, exchange couplings and magnons", "method": {"name": "r²SCAN linear response, with a classical Monte Carlo", "program": "The DFT code and UppASD 6.0.2", "known_error": "On insulators it came within a fifth of the measured ordering temperature for 10 of 16 in our first test, but within a quarter for only 3 of 11 in a second, where it gave 0.5 to 5 times the measured one."}, "notes": ["These values belong to the calculated collinear order, which may well not be the real one, and another order would have others.", "The spins are turned slightly, with all the electrons free to relax, and the energy is mapped on E = −Σ J e·e over pairs of unit vectors, so a positive J favours parallel spins.", "The response is on a k-mesh of 125 points, with 192 empty bands and a smearing of 0.05 eV.", "The model leaves out anisotropy, which can hold a collinear order against a small gain.", "The Curie–Weiss temperature is much rougher than an ordering temperature, and can have the wrong sign where couplings compete.", "A coupling's neighbours are the number of such pairs that an atom of its first site has, on average.", "With the same couplings, quantum spins S would have mean-field and Curie–Weiss temperatures (S + 1)/S times as large as these classical ones.", "The values leave out spin–orbit coupling.", "The remaining notes are on the crystal's structure and ground state.", "The ground state's two gaps alone don't show whether spin–orbit coupling has inverted the bands.", "With spin–orbit coupling a gap in r²SCAN is usually too narrow, unless the bands are inverted, so it needn't be nearer the real one than the gap without.", "The magnetic orders were compared without spin–orbit coupling, which is strong on Os, and can change which is lowest.", "r²SCAN can choose the wrong magnetic order, or give one to a crystal that really has none."], "caution": "Some of these results are doubtful; see the notes after them.", "structure": {"cell": {"a": 7.297, "b": 7.845, "c": 10.603}, "sites": [["Cs", "4e", 0, 0.25, 0.6087], ["U", "4a", 0, 0, 0], ["Os", "4c", 0.25, 0.25, 0.25], ["O", "4e", 0, 0.25, 0.2936], ["O", "4e", 0, 0.25, 0.9235], ["O", "16j", 0.2037, 0.0741, 0.1237]], "relaxed_in": "r²SCAN", "starting_structure": "a calculated one from the Alexandria database"}, "values": {"neel_temperature_K": null, "mean_field_temperature_K": null, "curie_weiss_temperature_K": -510, "model_keeps_the_order": false, "magnon_bandwidth_meV": null, "mean_spins_with_what_they_induce_μB": {"Os": 2.26}, "chief_couplings": [{"pair": "Os–Os", "distance_Å": 3.65, "neighbours": 2, "spins": "opposed", "J_meV": -73.7}, {"pair": "Os–Os", "distance_Å": 7.3, "neighbours": 2, "spins": "parallel", "J_meV": 11.1}, {"pair": "Os–Os", "distance_Å": 7.54, "neighbours": 4, "spins": "parallel", "J_meV": 0.46}, {"pair": "Os–Os", "distance_Å": 7.54, "neighbours": 4, "spins": "parallel", "J_meV": 0.25}, {"pair": "Os–Os", "distance_Å": 7.85, "neighbours": 2, "spins": "parallel", "J_meV": -2.1}, {"pair": "Os–Os", "distance_Å": 10.95, "neighbours": 2, "spins": "opposed", "J_meV": -4.5}]}, "ground_state": {"method": "r²SCAN", "program": "dft", "energy_above_hull_meV_per_atom": 0, "magnetic_order": "antiferromagnetic"}, "notes_on_the_results": {"notes": ["In this calculation it is an insulator.", "All of one atom's couplings add up to: Os +174 meV. In such a sum each counts as positive where it favours this order. The model fades them out between 7 and 14 Å, and each sum is of the faded ones, though the chief couplings are given whole. In the model, parallel spins lie 153 meV per spin above this order, with the structure held.", "Cooled in UppASD, the model ends in a spiral or canted state, 1.4 meV per spin below this order. That gain is 1.6% of the cooled state's energy. In that state the Os–Os pairs at 7.85 Å that are parallel in this order have a mean cosine of −0.81, and the Os–Os pairs at 8.65 Å that are opposed in this order have a mean cosine of +0.81.", "In a classical Monte Carlo (UppASD) the cooled state orders at 128 K, against 682 K in mean field. Since that state isn't the collinear order that was calculated, neither of its temperatures is given as a value. Its couplings of over a twentieth of the strongest join the spins only into chains. The Monte Carlo's figure then rests on what little holds the order together, and on the shape of the sample that was simulated, so it isn't given as a value. Whether and where the real crystal orders would also depend on quantum fluctuations and on the anisotropy, which is left out.", "The remaining notes are on the crystal's structure and ground state.", "Without a U, the gap in r²SCAN of a compound with moments on an open d shell can be several times too narrow."]}, "run_times": {"this_property": ["r²SCAN single point (18 atoms, 48 k-points, spin-polarised, light settings): 22 s on 4 vCPUs (Intel Xeon).", "r²SCAN single point with exchange couplings (18 atoms, 5×5×5 k-mesh, spin-polarised): 12 min on 16 vCPUs (Intel Xeon).", "UppASD, classical Heisenberg Monte Carlo temperature scan with the model's ground state (2 spins and 82 couplings per cell, supercells of some thousands of spins): 39 s on 16 vCPUs (Intel Xeon).", "Together these used 3.5 vCPU-hours."]}}